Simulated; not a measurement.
{"formula": "Ba2CaGa2O6", "space_group": "I4/mmm", "property": "relaxed structure and formation energy", "method": {"name": "r²SCAN", "program": "dft", "known_error": "On oxides and halides in our tests, it missed measured formation enthalpies by 0.07 eV per atom and volumes by 1% on average. Its competing phases and elements may have used any of our builds. Put on one zero, their energies agreed within 0.13 meV per atom in nine of ten, but about one magnetic run in fifty ended in another state."}, "notes": ["A learned potential took the relaxation's first steps, and DFT finished it. No distortion of lower symmetry was looked for, except any that an order of spins or orbitals brings, so the crystal may be unstable against one.", "The hull is built from a list of measured and predicted phases of these elements, in the same method. Most of those were relaxed by a learned potential and then loosely by DFT, which in a few left the potential's cell as it was.", "A label such as O1 counts that element's sites, in the structure's order.", "The formation energy is relative to bcc Ba, fcc Ca, α-Ga and O₂ molecules.", "Our list of phases has no other structure of this formula, so none was compared.", "The gap in r²SCAN is typically 20 to 30% too narrow, by our tests."], "values": {"formation_energy_eV_per_atom": -2.619, "energy_above_hull_meV_per_atom": 65, "cohesive_energy_eV_per_atom": 5.24, "band_gap_eV": 1.79, "gap_is_direct": false, "least_direct_gap_eV": 2.5, "density_g_per_cm3": 5.9, "volume_Å3_per_atom": 14.07, "magnetic_order": "none", "dimensions_of_bonding": 3, "is_polar": false, "nearest_neighbours_Å": {"Ga–O": 1.9, "Ca–O": 2.47, "Ba–O": 2.76}, "neighbours": {"Ba": "9 O (5 at 2.76 and 4 at 2.87 Å)", "Ca": "8 O at 2.47 Å [CaO₈ cube]", "Ga": "5 O (1 at 1.90 and 4 at 1.98 Å) [GaO₅ square pyramid]", "O1": "1 Ga at 1.90 Å and 5 Ba at 2.76 Å", "O2": "2 Ga at 1.98 Å (157° apart), 2 Ca at 2.47 Å and 2 Ba at 2.87 Å"}, "shortest_distances_of_other_pairs_Å": {"Ba–Ga": 3.25, "Ca–Ga": 3.35, "Ba–Ca": 3.64, "Ga–Ga": 3.83, "Ba–Ba": 3.89, "Ca–Ca": 3.89}, "lowest_mixture_of_other_formulas": [{"formula": "Ba3Ga4O9", "space_group": "P-1", "share_of_atoms": 0.582, "formation_energy_eV_per_atom": -2.528, "structure_is_from": "the Materials Project"}, {"formula": "Ba4Ga2O7", "space_group": "P2_1/c", "share_of_atoms": 0.236, "formation_energy_eV_per_atom": -2.658, "structure_is_from": "the Materials Project"}, {"formula": "CaO", "space_group": "Fm-3m", "share_of_atoms": 0.182, "formation_energy_eV_per_atom": -3.219, "structure_is_from": "the Materials Project"}], "energy_above_that_mixture_meV_per_atom": 65}, "structure": {"cell": {"a": 3.892, "c": 20.43}, "sites": [["Ba", "4e", 0, 0, 0.1782], ["Ca", "2a", 0, 0, 0], ["Ga", "4e", 0, 0, 0.4062], ["O", "4e", 0, 0, 0.3133], ["O", "8g", 0, 0.5, 0.0748]], "relaxed_in": "r²SCAN", "before_relaxation": {"source": "a calculated one from the Open Quantum Materials Database", "space_group": "I4/mmm", "cell": {"a": 3.912, "c": 20.412}, "sites": [["Ba", "4e", 0, 0, 0.1784], ["Ca", "2a", 0, 0, 0], ["Ga", "4e", 0, 0, 0.4058], ["O", "4e", 0, 0, 0.3121], ["O", "8g", 0, 0.5, 0.0746]]}}, "notes_on_the_results": {"notes": ["Through its 9 O, Ba shares faces with 4 Ba, 1 Ca and 4 Ga, edges with 4 Ba, and corners with 4 Ba, 4 Ca and 1 Ga. Through its 8 O, Ca shares faces with 2 Ba, edges with 4 Ca and 8 Ga, and corners with 8 Ba. Through its 5 O, Ga shares faces with 4 Ba, edges with 4 Ca, and corners with 1 Ba and 4 Ga (Ga–O–Ga 157°).", "No moments survive from a start with parallel spins.", "The band gap is indirect, from the zone-boundary point k = (0.5, 0.5, 0.5) to Γ. The least direct gap lies at Γ. Here k is in the reciprocal axes of the conventional cell."]}, "run_times": {"relaxation_and_ground_state": ["The learned potential PET-MAD, first guess at the structure, which DFT may not use (11 atoms): 17 s on 4 vCPUs (AMD EPYC).", "r²SCAN single point, 2 runs (11 atoms): 11 s (64 k-points, spin-polarised) and 12 s (256 k-points) on 4 vCPUs (AMD EPYC).", "r²SCAN relaxation (11 atoms, 64 k-points, 5 steps): 11 s on 4 vCPUs (AMD EPYC).", "r²SCAN single point with band energies, 2 runs (11 atoms, 64 k-points): 9 s (bands at 16 k-points) and 13 s (bands at 56 k-points) on 4 vCPUs (AMD EPYC).", "Together these used 4.9 vCPU-minutes."]}}